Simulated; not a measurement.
{"formula": "Cs4PtS", "space_group": "P4/mmm", "property": "refractive index and optical absorption", "method": {"name": "r²SCAN by independent particles, moved to HSE06's gap, without excitons, local fields, phonons or spin–orbit coupling", "program": "dft", "known_error": "In our tests on 54 crystals with direct gaps over 1.2 eV, it missed the refractive index measured below the gap by 3% on average, while Abbe numbers were about a quarter too high, and absorption near the edge was often only half the measured."}, "notes": ["If p, d or f levels of Pt form a band edge, spin–orbit coupling mixes them, which can brighten a weak or forbidden transition, though not one that parity forbids, and can shrink the spread between polarisations.", "The onsets share the error of HSE06's gap. In our tests on nine compounds of Pd, Pt or Ir without moments, none an oxide, fluoride or chloride, HSE06 missed the measured gap by 0.3 eV on average, either way.", "The remaining notes are on the crystal's structure and ground state.", "In an intermetallic compound, boride, carbide or silicide of a transition metal, the gap in r²SCAN can be too wide as well as too narrow.", "With spin–orbit coupling a gap in r²SCAN is usually too narrow, so it needn't be nearer the real one than the gap without."], "caution": "Some of these results are doubtful; see the notes after them.", "values": {"refractive_index_at_long_wavelengths": 2.08, "electronic_permittivity": 4.33, "refractive_index_at_589_nm": 2.28, "refractive_index_at_589_nm_by_polarisation": {"across c": 2.29, "along c": 2.25}, "birefringence_at_long_wavelengths": 0.005, "birefringence_at_589_nm": 0.039, "abbe_number": null, "onset_of_direct_absorption_at_1_per_μm_eV": 2.32, "onset_above_band_gap_eV": 0.33, "onset_of_direct_absorption_at_10_per_μm_eV": 3.18, "direct_absorption_at_589_nm_per_μm": 0, "efficiency_of_an_ideal_solar_cell_0.5_μm_thick_by_direct_absorption_percent": 12.8}, "structure": {"cell": {"a": 5.763, "c": 8.118}, "sites": [["Cs", "4i", 0, 0.5, 0.2499], ["Pt", "1a", 0, 0, 0], ["S", "1d", 0.5, 0.5, 0.5]], "relaxed_in": "r²SCAN", "starting_structure": "a calculated one from the Open Quantum Materials Database"}, "ground_state": {"method": "r²SCAN", "program": "dft", "energy_above_hull_meV_per_atom": 19, "magnetic_order": "none"}, "notes_on_the_results": {"notes": ["Every transition is moved up by 0.71 eV, which makes the least direct gap 2.19 eV, as in HSE06. The band gap in HSE06 is 1.98 eV, and without phonons nothing is absorbed between the two.", "The transition across r²SCAN's least direct gap, at Z, is weak: its Kane energy 2|p|²/m is 0.43 eV, as a mean over polarisations (0.65 across c and 0.00 along c). That is summed over the 2 transitions within about 0.03 eV of the lowest. The first transition at that point whose mean Kane energy is 1 eV or more lies 3.03 eV higher.", "Some polarisation reaches 1 per μm at 2.24 eV, and at 2.96 eV all of them do, a spread of 0.72 eV. By axis, it is first reached at 2.24 eV across c and 2.96 eV along c.", "Up to 9 eV, the mean ε₂, smoothed by 0.1 eV, has peaks of 7.1 at 3.9 eV, 4.4 at 4.8 eV and 3.1 at 6.5 eV.", "The mean index rises by 0.1765 from 656 to 486 nm, for an Abbe number of 7.3, which doesn't count, since the crystal absorbs at or near those wavelengths.", "Sunlight (AM1.5G) offers 15.0 mA/cm² above the band gap of 1.98 eV, of which a film 500 nm thick on a mirror, with no reflection at its front, absorbs 8.3 by direct transitions. With only the radiative loss of a perfect absorber with that gap, a film's efficiency would be 12.8%.", "Spin–orbit coupling, which is left out, narrows the least direct gap by 0.40 eV, and may move the onsets by as much. The absorption at 589 nm could then be much stronger. A solar cell's efficiency could be far from this one."]}, "run_times": {"this_property": ["HSE06 single point (6 atoms, 64 k-points): 10 s on 16 vCPUs (AMD EPYC).", "r²SCAN single point with independent-particle optics (6 atoms, 64 k-points, 80 bands, k·p interpolation between the k-points): 24 s on 4 vCPUs (Intel Xeon).", "r²SCAN single point with independent-particle optics (6 atoms, 64 k-points, 1 k-point for the optics, 17 empty bands): 15 s on 4 vCPUs (Intel Xeon).", "Together these used 5.3 vCPU-minutes."]}}